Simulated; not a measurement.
{"formula": "Ba8RhAg6", "space_group": "R-3", "property": "relaxed structure and formation energy", "method": {"name": "r²SCAN", "program": "dft", "known_error": "On alloys and other crystals with few anions or none in our tests, it missed measured formation enthalpies by 0.05 eV per atom and volumes by 1.5% on average. Its competing phases and elements may have used any of our builds. Put on one zero, their energies agreed within 0.13 meV per atom in nine of ten, but about one magnetic run in fifty ended in another state."}, "notes": ["The hull is built from a list of measured and predicted phases of these elements, in the same method. Most of those were relaxed by a learned potential and then loosely by DFT, which in a few left the potential's cell as it was.", "In our tests the cohesive energies of 22 transition metals missed by 0.4 eV per atom on average, and a compound carries its elements' errors in proportion.", "The states at the Fermi level are averaged over about 0.1 eV.", "A label such as Ba1 counts that element's sites, in the structure's order.", "The formation energy is relative to bcc Ba, fcc Rh and fcc Ag.", "Our list of phases has no other structure of this formula, so none was compared."], "structure": {"cell": {"a": 10.398, "c": 18.936}, "sites": [["Ba", "6c", 0, 0, 0.3413], ["Ba", "18f", 0.0178, 0.248, 0.0932], ["Rh", "3a", 0, 0, 0], ["Ag", "18f", 0.0087, 0.4157, 0.9392]], "relaxed_in": "r²SCAN", "before_relaxation": {"source": "a calculated one from the Alexandria database", "space_group": "R-3", "cell": {"a": 10.445, "c": 19.264}, "sites": [["Ba", "6c", 0, 0, 0.3317], ["Ba", "18f", 0.0187, 0.2507, 0.0931], ["Rh", "3a", 0, 0, 0], ["Ag", "18f", 0.0026, 0.4102, 0.9377]]}}, "values": {"formation_energy_eV_per_atom": -0.205, "energy_above_hull_meV_per_atom": 55, "cohesive_energy_eV_per_atom": 2.8, "band_gap_eV": 0.0, "states_at_fermi_level_per_eV_per_atom": 0.65, "unenhanced_sommerfeld_coefficient_mJ_per_K2_per_mol_of_atoms": 1.52, "density_g_per_cm3": 5.19, "volume_Å3_per_atom": 39.4, "magnetic_order": "none", "dimensions_of_bonding": 3, "is_polar": false, "nearest_neighbours_Å": {"Ag–Ag": 2.95, "Ba–Rh": 3.05, "Ba–Ag": 3.33}, "neighbours": {"Ba1": "6 Ag (3 at 3.33 and 3 at 3.37 Å)", "Ba2": "1 Rh at 3.05 Å and 5 Ag at 3.42 to 3.88 Å", "Rh": "6 Ba at 3.05 Å [octahedron]", "Ag": "1 Ag at 2.95 Å and 7 Ba at 3.33 to 3.88 Å"}, "lowest_mixture_of_other_formulas": [{"formula": "BaAg", "space_group": "Pnma", "share_of_atoms": 0.533, "formation_energy_eV_per_atom": -0.267, "structure_is_from": "the Materials Project"}, {"formula": "Ba3Rh", "space_group": "C2/m", "share_of_atoms": 0.267, "formation_energy_eV_per_atom": -0.224, "structure_is_by_analogy": true}, {"formula": "BaAg2", "space_group": "P6/mmm", "share_of_atoms": 0.2, "formation_energy_eV_per_atom": -0.291, "structure_is_from": "the Materials Project"}], "energy_above_that_mixture_meV_per_atom": 55}, "notes_on_the_results": {"notes": ["DFT reaches this structure both by itself and after a learned potential has taken the relaxation's first steps. No distortion of lower symmetry was looked for, except any that an order of spins or orbitals brings, so the crystal may be unstable against one.", "The BaAg₂ in the mixture lies 7 meV per atom below a measured form, which is in space group Imma (COD 2009180).", "No lower state came from starting with parallel spins. The first, coarse run had moments, which died in the relaxation."]}, "run_times": {"relaxation_and_ground_state": ["The learned potential PET-MAD, first guess at the structure, which DFT may not use (15 atoms): 11 s on 4 vCPUs (AMD EPYC).", "r²SCAN single point, 3 runs (15 atoms): from 26 s (3×3×3 k-mesh, spin-polarised) to 27 s (4×4×4 k-mesh, light settings) on 4 vCPUs (Intel Xeon), summing to 80 s.", "r²SCAN single point, 2 runs (15 atoms, 4×4×4 k-mesh, spin-polarised, light settings): 7 to 27 s each on 16 vCPUs.", "r²SCAN relaxation, 4 runs (15 atoms): from 14 s (3×3×3 k-mesh, spin-polarised, 4 steps) to 96 s (81 k-points, spin-polarised, 6 steps) on 16 vCPUs (Intel Xeon), summing to 3.0 min.", "r²SCAN single point with band energies (15 atoms, 80 k-points, bands at 70 k-points): 24 s on 16 vCPUs (AMD EPYC).", "Together these used 70 vCPU-minutes."]}}